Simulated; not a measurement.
{"material": "amorphous SiO₂/largely crystalline HfO₂ with an oxide layer of 50% Dy and 50% Nd", "family": "dipole layers between amorphous silica and largely crystalline hafnia", "design": {"dopant": "Dy", "codopant": "Nd", "share": 50}, "added_cations_1e14_per_cm2": {"Dy": 3.63, "Nd": 3.63}, "method": "Learned potentials made this structure. NEP89 quenched the two films, and PET-MAD relaxed them, and then, with every mass set to 25 u, melted the middle of the stack at 5000 K, held it at 3200 K for 4.5 ps, cooled it to 1400 K in 9 ps and then to 100 K, and relaxed it. r²SCAN in our DFT code at 500 eV (PAW, Γ point, dipole correction) then relaxed it for up to 12 steps, towards 0.12 eV/Å. Atoms tagged 0 stayed where the potentials put them, and those tagged 2 moved as one body. The undoped stacks' and crystalline oxides' values were calculated beforehand in our DFT code, with the same PAW files. A threshold shift is the vacuum step of a blank, which is the same stack with a layer of HfO₂, less this stack's. The learned potential is poor for open 4f shells, so it melted Y in place of Dy, and only the DFT relaxation tells the two apart. There Dy is trivalent, with its 4f electrons held in the core, so their levels are left out of the gap. The learned potential is poor for open 4f shells, so it melted La in place of Nd, and only the DFT relaxation tells the two apart. There Nd is trivalent, with its 4f electrons held in the core, so their levels are left out of the gap.", "check_against_measurements": "This method missed its check: for six elements, differences between mean shifts were 0.32 V off, where 0.25 was allowed and predicting no change gives 0.44. That supports a large change's direction, and not its size. The other quantities are unchecked. Measured with Dy alone, in other stacks: about −0.25 V from a 1 nm cap, of which an unknown share reached the interface (Van Elshocht et al., Journal of Vacuum Science and Technology B 27, 209, 2009). No measured shift was compared for Nd.", "limits": "There is no silicon channel, gate metal or fixed charge, and the layer was put at the interface by hand. The potentials have no explicit long-range electrostatics. PET-MAD's energies favour large dipoles more than r²SCAN's do, so it probably exaggerates differences between layers. The slab's free faces can set its gap. The melt's height is fixed by an assumed volume for each oxide, which the added thickness mostly repeats.", "note": "This is one small glass. Its step scatters from glass to glass by 0.6 to 1.2 V, depending on the layer, so only the mean of many is a prediction. A state's shares are as our DFT code divides it among the atoms, and another division would give other shares.", "caution": "Some of these results are doubtful; see the notes after them.", "zero_of_the_shifts": "The blank only adds HfO₂ to HfO₂, which should shift nothing, yet its vacuum step lies 0.26 ± 0.05 V from that of the stack with no layer, for an unknown cause. So the zero of these shifts is unsure by about that much, and those from the blank were mostly more negative than the measured ones.", "threshold_shift_of_all_cells_V": {"mean": -0.592, "standard_error": 0.069, "cells": 128, "mean_from_the_stack_with_no_layer": -0.327}, "r2SCAN": {"vacuum_step_hafnia_less_silica_eV": -1.532, "slab_gap_eV": 3.886, "highest_filled_state_shares": {"O": 0.93, "Si": 0.01, "Hf": 0.03, "Dy": 0.02, "Nd": 0.01}, "lowest_empty_state_shares": {"O": 0.41, "Si": 0.0, "Hf": 0.55, "Dy": 0.01, "Nd": 0.03}, "threshold_shift_V": 0.007, "largest_force_left_eV_per_angstrom": 0.384, "dopants": {"Dy": {"effective_coordination_number": 5.12, "oxygen_bond_angstrom": 2.273, "share_of_its_oxygens_on_Si": 0.2, "share_of_its_oxygens_on_Hf": 0.85}, "Nd": {"effective_coordination_number": 6.22, "oxygen_bond_angstrom": 2.457, "share_of_its_oxygens_on_Si": 0.36, "share_of_its_oxygens_on_Hf": 0.88}}, "Si_O_Si_bridges": 39, "oxygens_on_one_Si": 18, "O_O_bonds": 0}, "structure_from_the_learned_potentials": {"cell_angstrom": [10.5, 10.5, 29.0], "elements": "O Si Si O O O Si O O O O Si O Si Si O Si Si O O O Si Si O O O O O O O O O Si O O O Si Si O O O Si O O O O Si O Si O Si O O O O Si O O Si Si O O Si Si O O Si O Si O O O Hf O O Hf O O Hf O O O Hf Hf Hf O O Hf O O Hf O O Hf O O O Hf O O O O O O Hf Hf O O O O O O O O O O O Hf Hf O O O O O O Hf Hf O O Hf O O Hf Hf Hf O O O O Hf O Hf Hf Hf Dy O Nd O O O Nd Dy O Dy O Dy O O O O Nd O Nd O", "tags": "11011110011110101111101110110111100101000000001100000110011111001001000012212211222112212211122211111112211121121222122111212212221122222111122111111111111111111111", "positions_angstrom": [[1.415, 2.48, 9.389], [1.67, 7.965, 9.213], [0.545, 3.571, 8.647], [5.276, 8.669, 14.287], [10.495, 4.641, 9.705], [0.328, 2.7, 11.855], [6.406, 3.154, 10.977], [4.433, 6.752, 5.06], [5.133, 9.379, 5.556], [8.937, 9.204, 10.481], [4.851, 5.508, 9.291], [9.994, 6.025, 10.329], [9.546, 8.656, 13.055], [8.955, 9.348, 6.697], [4.267, 1.606, 17.145], [5.259, 4.156, 5.116], [2.047, 4.218, 14.356], [8.321, 9.005, 11.992], [3.215, 3.172, 13.945], [5.555, 2.123, 10.021], [7.65, 2.407, 11.71], [8.358, 6.497, 7.95], [3.235, 10.178, 10.913], [6.379, 1.736, 13.969], [2.102, 0.812, 11.111], [4.256, 7.725, 7.498], [8.726, 6.532, 9.496], [1.476, 5.046, 13.066], [6.817, 6.023, 7.874], [5.562, 3.882, 12.186], [7.735, 10.433, 12.55], [5.589, 5.055, 14.998], [5.745, 0.669, 9.276], [9.848, 2.943, 7.673], [9.446, 10.3, 7.911], [2.603, 8.943, 14.509], [4.066, 5.213, 5.494], [3.872, 8.7, 13.516], [5.896, 3.523, 7.527], [5.955, 1.586, 5.601], [10.474, 4.151, 5.384], [6.244, 3.152, 5.981], [1.408, 8.662, 7.734], [2.59, 8.597, 5.493], [10.284, 9.016, 5.771], [8.441, 7.936, 7.271], [7.707, 1.461, 13.056], [9.989, 0.966, 10.154], [6.064, 0.06, 6.215], [7.864, 3.404, 5.794], [1.165, 8.214, 6.201], [2.559, 4.74, 5.047], [1.379, 4.453, 7.55], [7.343, 0.394, 9.434], [3.719, 7.232, 12.851], [1.242, 4.994, 5.998], [0.971, 6.608, 6.03], [2.509, 6.602, 9.046], [0.819, 1.716, 10.71], [8.922, 10.475, 9.472], [4.559, 10.348, 10.015], [6.981, 4.214, 9.877], [9.262, 3.897, 6.458], [3.867, 6.323, 8.287], [2.396, 8.951, 10.244], [5.434, 0.229, 7.714], [4.122, 8.143, 5.899], [0.506, 7.334, 10.194], [6.134, 4.733, 8.588], [9.126, 5.378, 7.1], [7.634, 10.082, 6.058], [3.843, 5.244, 7.093], [2.194, 2.058, 19.67], [5.59, 7.61, 22.137], [5.589, 10.333, 21.943], [9.995, 4.006, 13.122], [9.09, 7.609, 22.135], [7.342, 5.123, 23.898], [4.385, 5.175, 16.738], [7.246, 1.276, 20.366], [9.092, 10.332, 21.944], [0.339, 2.682, 23.948], [9.09, 3.83, 23.525], [9.427, 3.572, 18.409], [5.355, 6.885, 19.227], [3.839, 5.124, 23.898], [9.088, 2.359, 22.135], [5.17, 3.299, 14.098], [3.839, 7.932, 23.95], [7.339, 2.682, 23.953], [9.055, 0.203, 19.643], [0.668, 6.599, 20.152], [8.734, 3.339, 16.505], [9.091, 9.079, 23.527], [0.34, 7.931, 23.95], [0.341, 10.374, 23.9], [9.358, 1.437, 18.098], [2.087, 10.076, 16.14], [2.758, 1.551, 17.826], [8.245, 4.623, 13.81], [0.497, 1.054, 20.296], [4.2, 0.274, 16.205], [8.607, 7.706, 17.019], [0.339, 5.124, 23.898], [2.09, 3.829, 23.524], [9.148, 8.48, 15.14], [3.805, 0.906, 20.353], [5.375, 4.912, 18.494], [7.34, 10.372, 23.9], [3.684, 6.558, 20.327], [5.213, 7.032, 17.147], [9.092, 5.083, 21.94], [8.306, 10.295, 15.68], [2.091, 10.332, 21.943], [5.59, 5.084, 21.942], [5.59, 2.358, 22.138], [7.109, 6.765, 20.136], [5.59, 3.83, 23.525], [7.339, 6.494, 22.424], [5.427, 1.439, 18.313], [0.771, 1.013, 15.916], [0.594, 3.61, 14.82], [2.09, 2.358, 22.135], [10.174, 9.084, 19.39], [3.84, 2.682, 23.951], [3.84, 1.243, 22.426], [9.406, 1.5, 15.881], [7.34, 7.931, 23.952], [2.089, 5.083, 21.942], [2.09, 9.079, 23.526], [7.403, 7.381, 14.846], [9.771, 5.484, 17.785], [0.339, 6.494, 22.424], [5.591, 9.08, 23.527], [0.338, 1.243, 22.425], [2.089, 7.61, 22.134], [3.84, 10.373, 23.901], [2.677, 5.28, 15.446], [4.734, 8.838, 19.226], [2.148, 5.172, 19.791], [0.467, 8.865, 15.793], [7.339, 1.244, 22.426], [3.839, 6.494, 22.424], [5.699, 10.468, 19.778], [6.068, 6.705, 13.266], [7.415, 9.585, 19.029], [6.194, 9.06, 16.337], [2.77, 5.652, 17.967], [3.451, 3.583, 19.995], [0.864, 3.626, 19.291], [1.992, 8.878, 19.907], [8.345, 5.486, 15.749], [9.835, 5.8, 11.896], [9.01, 7.245, 19.122], [10.165, 6.546, 14.882], [5.893, 3.349, 19.898], [2.214, 8.842, 17.679], [7.19, 7.886, 11.96], [9.037, 1.935, 13.88], [4.578, 3.018, 16.362], [1.088, 7.272, 12.884], [7.896, 3.867, 19.463], [1.066, 6.763, 16.719], [3.761, 9.862, 12.393]]}, "structure_after_r2SCAN": {"cell_angstrom": [10.5, 10.5, 29.0], "elements": "O Si Si O O O Si O O O O Si O Si Si O Si Si O O O Si Si O O O O O O O O O Si O O O Si Si O O O Si O O O O Si O Si O Si O O O O Si O O Si Si O O Si Si O O Si O Si O O O Hf O O Hf O O Hf O O O Hf Hf Hf O O Hf O O Hf O O Hf O O O Hf O O O O O O Hf Hf O O O O O O O O O O O Hf Hf O O O O O O Hf Hf O O Hf O O Hf Hf Hf O O O O Hf O Hf Hf Hf Dy O Nd O O O Nd Dy O Dy O Dy O O O O Nd O Nd O", "tags": "11011110011110101111101110110111100101000000001100000110011111001001000012212211222112212211122211111112211121121222122111212212221122222111122111111111111111111111", "positions_angstrom": [[1.349, 2.446, 9.417], [1.672, 7.981, 9.22], [0.545, 3.571, 8.647], [5.233, 8.315, 14.116], [10.519, 4.645, 9.698], [0.236, 2.697, 11.874], [6.428, 3.067, 10.92], [4.433, 6.752, 5.06], [5.133, 9.379, 5.556], [8.844, 9.058, 10.344], [4.854, 5.504, 9.292], [9.992, 6.017, 10.3], [9.356, 8.355, 12.899], [8.955, 9.348, 6.697], [4.079, 1.032, 16.946], [5.259, 4.156, 5.116], [2.143, 4.072, 14.059], [8.167, 8.725, 11.806], [3.24, 2.982, 13.605], [5.504, 2.117, 9.962], [7.585, 2.166, 11.606], [8.358, 6.497, 7.95], [3.22, 10.21, 10.893], [6.288, 1.387, 13.788], [2.098, 0.838, 11.186], [4.256, 7.725, 7.498], [8.706, 6.495, 9.496], [1.57, 5.037, 12.886], [6.817, 6.023, 7.874], [5.607, 3.814, 12.135], [7.482, 10.115, 12.296], [5.641, 4.554, 15.035], [5.732, 0.656, 9.257], [9.848, 2.943, 7.673], [9.446, 10.3, 7.911], [2.571, 8.8, 14.153], [4.066, 5.213, 5.494], [3.911, 8.574, 13.261], [5.896, 3.523, 7.527], [5.955, 1.586, 5.601], [10.474, 4.151, 5.384], [6.244, 3.152, 5.981], [1.408, 8.662, 7.734], [2.59, 8.597, 5.493], [10.284, 9.016, 5.771], [8.441, 7.936, 7.271], [7.614, 1.113, 12.868], [9.992, 0.83, 10.233], [6.064, 0.06, 6.215], [7.864, 3.404, 5.794], [1.165, 8.214, 6.201], [2.559, 4.74, 5.047], [1.379, 4.453, 7.55], [7.332, 0.39, 9.412], [3.675, 7.185, 12.471], [1.242, 4.994, 5.998], [0.971, 6.608, 6.03], [2.522, 6.624, 9.057], [0.773, 1.696, 10.759], [8.9, 10.422, 9.467], [4.486, 10.361, 9.919], [6.998, 4.169, 9.86], [9.262, 3.897, 6.458], [3.867, 6.323, 8.287], [2.329, 8.986, 10.283], [5.434, 0.229, 7.714], [4.122, 8.143, 5.899], [0.499, 7.323, 10.176], [6.134, 4.733, 8.588], [9.126, 5.378, 7.1], [7.634, 10.082, 6.058], [3.843, 5.244, 7.093], [1.959, 1.362, 19.43], [5.378, 6.882, 21.896], [5.376, 9.605, 21.703], [9.989, 4.124, 13.102], [8.877, 6.881, 21.895], [7.129, 4.395, 23.658], [4.28, 4.652, 16.62], [7.049, 0.55, 20.142], [8.88, 9.605, 21.704], [0.127, 1.955, 23.708], [8.877, 3.102, 23.285], [9.221, 2.891, 18.176], [5.188, 6.313, 19.135], [3.626, 4.396, 23.658], [8.875, 1.631, 21.895], [5.163, 2.967, 13.945], [3.626, 7.204, 23.71], [7.127, 1.954, 23.713], [8.81, -0.506, 19.378], [0.467, 5.918, 19.93], [8.585, 2.706, 16.266], [8.879, 8.352, 23.286], [0.128, 7.204, 23.709], [0.128, 9.646, 23.66], [9.136, 0.772, 17.895], [1.946, 9.421, 15.961], [2.543, 0.914, 17.575], [8.103, 4.094, 13.656], [0.271, 0.328, 20.052], [4.1, -0.378, 16.123], [8.597, 7.034, 16.8], [0.126, 4.396, 23.658], [1.878, 3.102, 23.284], [9.037, 7.837, 14.897], [3.574, 0.244, 20.12], [5.154, 4.352, 18.413], [7.127, 9.644, 23.66], [3.445, 5.867, 20.097], [5.134, 6.488, 17.082], [8.879, 4.355, 21.7], [8.162, 9.592, 15.558], [1.878, 9.604, 21.703], [5.378, 4.356, 21.702], [5.378, 1.631, 21.897], [6.973, 6.133, 19.963], [5.378, 3.102, 23.285], [7.127, 5.767, 22.184], [5.195, 0.937, 18.16], [0.537, 0.251, 15.736], [0.75, 3.506, 14.686], [1.878, 1.63, 21.895], [9.903, 8.366, 19.21], [3.627, 1.955, 23.711], [3.627, 0.515, 22.186], [9.188, 0.824, 15.675], [7.128, 7.203, 23.712], [1.876, 4.355, 21.702], [1.878, 8.351, 23.286], [7.256, 6.876, 14.637], [9.649, 4.791, 17.567], [0.126, 5.766, 22.184], [5.378, 8.352, 23.286], [0.126, 0.516, 22.185], [1.877, 6.882, 21.893], [3.627, 9.646, 23.661], [2.821, 5.092, 15.175], [4.416, 8.202, 19.183], [1.944, 4.462, 19.537], [0.539, 7.993, 15.227], [7.126, 0.516, 22.186], [3.627, 5.767, 22.184], [5.43, 9.847, 19.535], [5.921, 6.399, 12.969], [7.075, 8.994, 18.611], [6.157, 8.449, 16.203], [2.528, 4.937, 17.709], [3.224, 2.89, 19.766], [0.641, 2.925, 19.09], [1.723, 8.109, 19.682], [8.019, 4.901, 15.611], [9.794, 5.783, 11.856], [8.895, 6.455, 18.921], [9.868, 5.84, 14.584], [5.66, 2.714, 19.705], [1.904, 8.088, 17.432], [7.06, 7.574, 11.707], [8.946, 1.277, 13.753], [4.355, 2.457, 16.165], [1.134, 7.245, 12.779], [7.669, 3.232, 19.184], [0.863, 5.947, 16.38], [3.932, 9.868, 12.298]]}, "notes_on_the_results": {"known_limit": "Where our DFT code holds a lanthanide's 4f shell in the core, it uses pslibrary's PAW files with an added f projector. That projector was set by agreement with VASP, so a repeat in VASP isn't wholly independent. "}, "run_times": ["melt and quench of 2 cells with the learned potential PET-MAD, 64 runs (164 atoms): 3,372 to 6,911 s each on 4 vCPUs (AMD EPYC).", "r²SCAN relaxation in our DFT code, 128 runs (164 atoms): 130 to 1,704 s each on 16 vCPUs (AMD EPYC, Intel Xeon).", "HSE06 single point in our DFT code, 4 runs (164 atoms): 450 to 790 s each on 16 vCPUs (AMD EPYC)."]}